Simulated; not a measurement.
{"formula": "CaCuF5", "space_group": "C2/c", "property": "phonon spectrum", "method": {"name": "harmonic phonons by finite displacements in r²SCAN", "program": "The DFT code for the forces and phonopy 4.13 for the interpolation, with our own scripts for the force constants and sums", "known_error": "In our tests of r²SCAN on magnetic insulators, mostly with a U, the highest optical frequency at Γ, without any longitudinal shift, was typically 1% from the measured one and at worst 35% (17 crystals), and the entropy, which lacks the spins' part, up to 22% too low (4)."}, "notes": ["The force constants are from frozen waves at 8 distinct wavevectors, on a superlattice that is at least 10 Å across.", "Its magnetic state has less symmetry than its space group, as has any distortion that comes with it, which can split modes, and where it makes two kinds of one named point, the softer is listed.", "The LO–TO splitting is from Born charges and ε∞ found by perturbation theory with PBEsol+U, on the crystal as relaxed in PBEsol+U, with a U of 7 eV on Cu, so the longitudinal modes and the highest frequency are less sure than the rest.", "The optical frequencies at Γ are without the shift of the longitudinal modes.", "The sums over the modes are given whether or not the crystal survives to each temperature, and leave out anharmonicity, thermal expansion and the spins' part.", "An instability between the calculated wavevectors could be missed, as could a weak one to a uniform strain.", "The Debye temperature is that of a Debye spectrum with the same mean frequency, and can lie far from the usual one, which rests on the sound waves.", "The dispersion's lines are in the reciprocal axes of the conventional cell, and run from Γ up to the wave that doubles the primitive cell. A point with * is interpolated, which is least sure for the lowest branches, and can make a real mode imaginary. At ζ = 0 the longitudinal modes have their shift for that direction. The moments make some equivalent directions unlike. Each line is only one of those, and its indices don't say which.", "Wavevectors q are in the reciprocal axes of the conventional cell.", "The remaining notes are on the crystal's structure and ground state.", "r²SCAN can choose the wrong magnetic order, or give one to a crystal that really has none."], "caution": "Some of these results are doubtful; see the notes after them.", "values": {"has_imaginary_modes": null, "highest_frequency_cm-1": 647, "optical_frequencies_at_gamma_cm-1": [26, 44, 60, 119, 137, 141, 153, 166, 173, 182, 203, 205, 222, 223, 239, 240, 242, 246, 251, 257, 262, 263, 271, 289, 299, 313, 319, 319, 382, 436, 444, 468, 473, 481, 497, 557, 558, 561, 584], "highest_longitudinal_frequency_at_gamma_cm-1": 647, "frequencies_at_zone_boundary_cm-1": {"q = (1/2, 1/2, 0)": [9, 61, 84, 89, 89, 114, 115, 122, 138, 148, 154, 168, 187, 197, 200, 209, 215, 216, 218, 227, 234, 259, 282, 286, 288, 295, 297, 302, 309, 315, 331, 371, 414, 434, 472, 488, 518, 524, 552, 560, 569, 612], "q = (1, 0, 0)": [43, 48, 57, 63, 89, 91, 119, 140, 144, 146, 169, 172, 185, 198, 205, 218, 219, 222, 226, 238, 243, 248, 250, 261, 262, 277, 289, 305, 320, 321, 350, 384, 437, 469, 473, 481, 483, 497, 557, 563, 569, 584], "q = (0, 0, 1/2)": [46, 46, 78, 78, 81, 81, 117, 117, 132, 132, 176, 176, 191, 191, 205, 205, 227, 227, 243, 243, 250, 250, 258, 258, 279, 279, 292, 292, 310, 310, 367, 367, 444, 445, 480, 481, 491, 491, 567, 567, 585, 585], "q = (1/2, 1/2, 1/2)": [50, 77, 78, 84, 94, 105, 123, 130, 135, 137, 165, 167, 181, 187, 210, 215, 232, 236, 238, 240, 242, 246, 258, 260, 260, 268, 302, 313, 323, 328, 342, 342, 419, 429, 483, 484, 523, 525, 563, 564, 585, 587], "q = (1, 0, 1/2)": [68, 68, 80, 80, 96, 96, 138, 138, 152, 153, 171, 172, 186, 186, 204, 204, 208, 208, 229, 229, 234, 234, 258, 258, 282, 282, 310, 310, 322, 322, 351, 351, 457, 457, 475, 476, 491, 492, 564, 564, 586, 586]}, "dispersion_cm-1": {"(ζ, 0, 0)": {"ζ = 0": [0, 0, 0, 26, 44, 60, 119, 137, 141, 153, 166, 173, 182, 204, 205, 222, 223, 239, 242, 246, 251, 257, 262, 263, 269, 271, 289, 299, 319, 319, 332, 382, 436, 444, 468, 473, 481, 497, 557, 558, 584, 648], "ζ = 1/2*": [31, 33, 39, 63, 67, 102, 117, 131, 140, 149, 162, 171, 178, 199, 206, 217, 222, 238, 239, 247, 248, 250, 253, 255, 270, 286, 296, 302, 320, 321, 321, 382, 436, 460, 470, 473, 487, 496, 559, 562, 565, 626], "ζ = 1": [43, 48, 57, 63, 89, 91, 119, 140, 144, 146, 169, 172, 185, 198, 205, 218, 219, 222, 226, 238, 243, 248, 250, 261, 262, 277, 289, 305, 320, 321, 350, 384, 437, 469, 473, 481, 483, 497, 557, 563, 569, 584]}, "(0, ζ, 0)": {"ζ = 0": [0, 0, 0, 26, 44, 60, 119, 137, 142, 153, 166, 174, 199, 203, 205, 222, 223, 239, 240, 242, 251, 257, 262, 263, 267, 288, 289, 304, 313, 319, 319, 383, 436, 444, 468, 473, 497, 547, 557, 558, 561, 589], "ζ = 1/2*": [39, 64, 66, 74, 84, 113, 123, 128, 143, 149, 154, 166, 188, 196, 200, 214, 215, 217, 229, 233, 245, 247, 254, 265, 282, 294, 298, 306, 308, 332, 341, 372, 415, 443, 465, 489, 518, 544, 549, 568, 571, 580], "ζ = 1": [43, 48, 57, 63, 89, 91, 119, 140, 144, 146, 169, 172, 185, 198, 205, 218, 219, 222, 226, 238, 243, 248, 250, 261, 262, 277, 289, 305, 320, 321, 350, 384, 437, 469, 473, 481, 483, 497, 557, 563, 569, 584]}, "(0, 0, ζ)": {"ζ = 0": [0, 0, 0, 26, 44, 60, 120, 141, 147, 153, 166, 173, 182, 203, 205, 222, 225, 239, 242, 243, 246, 252, 257, 262, 263, 271, 289, 299, 313, 319, 360, 382, 436, 444, 468, 480, 481, 528, 557, 558, 584, 588], "ζ = 1/4*": [33, 42, 47, 55, 61, 76, 109, 132, 137, 158, 161, 173, 178, 200, 214, 219, 231, 234, 235, 240, 245, 250, 258, 264, 272, 275, 283, 305, 307, 316, 362, 375, 441, 444, 473, 481, 482, 513, 561, 565, 585, 586], "ζ = 1/2": [46, 46, 78, 78, 81, 81, 117, 117, 132, 132, 176, 176, 191, 191, 205, 205, 227, 227, 243, 243, 250, 250, 258, 258, 279, 279, 292, 292, 310, 310, 367, 367, 444, 445, 480, 481, 491, 491, 567, 567, 585, 585]}}, "density_of_states": {"bin_width_cm-1": 40, "percent_of_modes": [1, 7, 8, 8, 8, 15, 12, 9, 5, 2, 3, 4, 6, 3, 7, 1, 0]}, "mean_frequency_cm-1": 278, "mean_frequency_by_element_cm-1": {"Ca": 227, "Cu": 291, "F": 286}, "debye_temperature_of_the_mean_frequency_K": 533, "widest_gap_cm-1": 30, "branch_groups": [{"branches": 32, "range_cm-1": [0, 384], "kinetic_energy_percent": {"F": 67, "Ca": 18, "Cu": 15}}, {"branches": 10, "range_cm-1": [414, 647], "kinetic_energy_percent": {"F": 85, "Cu": 13}}], "zero_point_energy_meV_per_atom": 51.7, "vibrational_free_energy_meV_per_atom": {"50 K": 51, "100 K": 49, "200 K": 37, "298 K": 15, "600 K": -88, "1000 K": -283}, "vibrational_entropy_J_per_K_mol_atoms": {"50 K": 2.2, "100 K": 7.0, "200 K": 16.7, "298 K": 24.5, "600 K": 40.3, "1000 K": 52.7}, "isochoric_heat_capacity_J_per_K_mol_atoms": {"50 K": 4.1, "100 K": 10.3, "200 K": 17.8, "298 K": 21.0, "600 K": 23.8, "1000 K": 24.5}, "isochoric_specific_heat_at_298_K_J_per_g_K": 0.739, "mean_on_site_force_constant_N_per_m": {"Ca": 139, "Cu": 411, "F": 121}, "rms_displacement_along_one_axis_at_298_K_Å": null, "rms_displacement_along_one_axis_at_0_K_Å": null, "rms_displacement_by_axis_at_298_K_Å": null}, "structure": {"cell": {"a": 8.902, "b": 6.374, "c": 7.491, "beta": 114.98}, "sites": [["Ca", "4e", 0, 0.454, 0.25], ["Cu", "4a", 0, 0, 0], ["F", "4e", 0, 0.0663, 0.25], ["F", "8f", 0.0132, 0.293, 0.9747], ["F", "8f", 0.2278, 0.0221, 0.6173]], "relaxed_in": "r²SCAN", "starting_structure": "a calculated one from the Alexandria database"}, "ground_state": {"method": "r²SCAN", "program": "dft", "energy_above_hull_meV_per_atom": 9, "magnetic_order": "antiferromagnetic"}, "notes_on_the_results": {"notes": ["The mode of 9 cm⁻¹ at q = (1/2, 1/2, 0) is within the calculation's noise of zero, and so might be imaginary.", "The zone's boundary is listed only where a wave doubles the cell. The softest mode there has 100% of its kinetic energy on F. F moves furthest.", "A mode at Γ or on the zone's boundary is too soft, beside the calculation's noise, to be sure of its frequency or that it's real, so the displacements are unsettled and may be far off, and the sums at 50 to 200 K are less sure than the rest.", "The forces are those of its calculated antiferromagnetic order at 0 K.", "The remaining notes are on the crystal's structure and ground state.", "The crystal's relaxation began in space group P-1 with 14 atoms in the primitive cell, and ended within 0.03 Å of the higher symmetry of space group C2/c.", "Without a U, the gap in r²SCAN of a compound with moments on an open d shell can be several times too narrow."]}, "run_times": {"this_property": ["r²SCAN single point, 207 runs (spin-polarised): from 14 s (28 atoms, 72 k-points) to 63 s (56 atoms, 36 k-points) on 16 vCPUs (AMD EPYC), summing to 2.2 h.", "PBEsol+U single point, 2 runs (28 atoms, spin-polarised): 6 s (30 k-points) and 26 s (120 k-points) on 16 vCPUs (AMD EPYC).", "PBEsol+U relaxation (28 atoms, 30 k-points, spin-polarised, 4 steps): 12 s on 16 vCPUs (AMD EPYC).", "PBEsol+U single point with band energies, 3 runs (28 atoms, 120 k-points, spin-polarised): from 31 s (bands at 15 k-points) to 59 s (bands at 111 k-points) on 16 vCPUs (AMD EPYC), summing to 2.1 min.", "PBEsol+U DFPT permittivity and Born charges with their ground state (28 atoms, 72 k-points, further k-points of its own for the field's response, spin-polarised): 1.9 min on 16 vCPUs (AMD EPYC).", "phonopy, phonon spectrum and thermal properties from given force constants (14 atoms): 17 s on 4 vCPUs (Intel Xeon).", "phonopy, phonon density of states from given force constants (14 atoms): 7 s on 4 vCPUs (Intel Xeon).", "phonopy, phonon dispersion from given force constants (14 atoms): 2 s on 4 vCPUs (Intel Xeon).", "Together these used 37 vCPU-hours."]}}